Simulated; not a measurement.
{"material": "amorphous Si₆₄Al₂₁B₁₅ oxynitride with 47% N", "family": "silicate glasses and oxynitrides", "design": {"base": "Si", "second": "B", "second_percent": 15, "third": "Al", "third_percent": 21, "fourth": null, "fourth_percent": 0, "nitrogen": 47}, "nominal_atomic_percent": {"Al": 8.49, "B": 6.06, "N": 28.0, "O": 31.57, "Si": 25.87}, "method": "One cell of this glass, which learned potentials quenched from the melt and DFT then relaxed. One cell's values scatter about the glass's. Springs kept the hot anions from pairing. So fast a quench leaves more disorder than a real glass has, and the composition may really crystallise or unmix. VASP then calculated the cells in r²SCAN+rVV10 at one k-point, without spin. A cell counts as relaxed if no force is over 0.15 eV/Å. A learned potential proposes how the ions follow a strain or a field, and directions in which it slides are pinned. That can leave one cell's modulus a fifth too high. The moduli are Voigt's averages, an upper bound. Neighbours are counted within 1.32 times the cation's usual distance to its three nearest anions, and their means are over the cations. The mean bond length averages each kind of bond's median. The formation energy is from the elements' crystals and molecules, whose runs had their own cutoff and k-meshes, with no correction. The electrons' responses are plain r²SCAN's. The spectrum is of independent electrons on a finer mesh, with the empty bands raised by HSE06's shift. Tauc's line is fitted where α is 30,000 to 200,000 per cm, and no gap is given where it ends well below the cells' lowest transitions. The index is at 633 nm, from ε∞ in a finite field, with that spectrum's dispersion.", "check_against_measurements": {"summary": "Against measurements on dense films and bulk glasses of oxides and oxynitrides, this method's mean error, and its root-mean-square error in a change, were: density 1% low and 5% (45 cases); Young's modulus 18% low and 21% (29 cases); index 1% high and 3% (34 cases); dielectric constant κ 3% low and 37% (76 cases); Tauc gap 13% low and 23% (31 cases, and 1 with no value). Over amorphous materials of all sorts, they were 1% high and 2% for 50 bond lengths, and 1% high and 13% for 53 coordination numbers. No formation energy or thermal conductivity was compared.", "properties": {"density": {"bar": "met", "least_change_taken_as_resolved": "12%"}, "Young's modulus": {"bar": "missed, with an error in a change of 21% (23% among films), against a bar of 11% and 64% for predicting no change", "least_change_taken_as_resolved": "26%"}, "refractive index": {"bar": "missed, with an error in a change of 4.1% among films, against a bar of 3.5% and 19% for predicting no change", "least_change_taken_as_resolved": "7%"}, "dielectric constant κ": {"bar": "missed, with an error in a change of 37% (45% among films), against a bar of 15% and 90% for predicting no change", "least_change_taken_as_resolved": "57%"}, "Tauc gap": {"bar": "missed, with an error in a change of 23%, against a bar of 9% and 39% for predicting no change", "least_change_taken_as_resolved": "26%"}, "mean bond length": {"bar": "missed, with an error in a change of 2.7% among films, against a bar of 2% and 22% for predicting no change", "least_change_taken_as_resolved": "4%"}, "mean coordination number": {"bar": "missed, with an error in a change of 13% (15% among films), against a bar of 10% and 69% for predicting no change", "least_change_taken_as_resolved": "17%"}}}, "caution": "Some of these results are doubtful; see the notes after them.", "atoms_in_the_cell": {"Al": 8, "B": 6, "N": 28, "O": 31, "Si": 26}, "density_g_per_cm3": 2.682, "youngs_modulus_gpa": 153.622, "mean_coordination": 3.875, "mean_bond_length_angstrom": 1.699, "formation_energy_ev_per_atom": -1.971, "static_dielectric_constant": 6.392, "refractive_index": 1.755, "tauc_gap_ev": 5.016, "bulk_modulus_gpa": 98.716, "shear_modulus_gpa": 61.913, "electronic_dielectric_constant": 3.015, "hse06_gap_between_levels_at_gamma_ev": 4.318, "failures": [], "structure_from_the_learned_potential": {"cubic_cell_side_angstrom": 10.569, "positions_angstrom": {"Al": [[4.74, 7.769, 0.587], [7.318, 0.958, 6.349], [7.244, 4.557, 5.862], [1.161, 4.562, 8.074], [2.406, 7.1, 3.323], [5.414, 7.986, 3.573], [2.144, 9.764, 5.74], [7.942, 2.973, 0.053]], "B": [[10.492, 10.46, 3.573], [3.972, 2.69, 2.432], [5.808, 6.289, 5.278], [6.415, 5.566, 10.508], [1.61, 5.289, 5.387], [5.712, 1.656, 0.892]], "N": [[10.253, 1.973, 6.785], [7.501, 4.712, 10.075], [9.686, 9.253, 3.567], [2.083, 5.332, 4.006], [3.55, 9.308, 6.981], [6.429, 6.997, 0.192], [5.175, 7.543, 5.284], [5.029, 9.637, 0.526], [2.628, 0.304, 9.058], [0.83, 9.84, 7.094], [8.669, 10.336, 6.026], [2.58, 5.008, 1.43], [1.1, 7.929, 2.143], [0.214, 0.886, 2.521], [6.613, 1.431, 10.529], [4.623, 3.972, 2.753], [9.203, 2.248, 4.197], [6.801, 3.459, 4.275], [8.469, 2.73, 1.817], [4.955, 9.701, 3.222], [4.736, 1.589, 1.816], [2.196, 4.586, 6.52], [5.1, 5.018, 5.588], [4.998, 4.998, 0.182], [5.829, 0.551, 5.486], [3.006, 7.421, 0.038], [2.598, 2.556, 2.691], [4.402, 6.911, 2.413]], "O": [[2.533, 4.951, 9.322], [5.548, 10.382, 8.586], [4.219, 2.705, 4.988], [0.706, 6.486, 10.515], [8.964, 7.887, 1.225], [7.14, 8.987, 4.196], [7.801, 2.655, 6.516], [9.029, 2.618, 9.324], [7.569, 9.368, 10.064], [4.615, 4.325, 8.023], [8.651, 7.009, 9.254], [0.521, 0.14, 4.821], [0.324, 3.729, 2.529], [9.654, 6.53, 3.441], [7.101, 0.889, 3.147], [10.056, 4.919, 8.377], [4.062, 1.408, 7.226], [9.144, 4.595, 5.465], [9.001, 7.584, 5.692], [3.621, 6.628, 7.169], [3.691, 2.695, 9.848], [0.822, 9.042, 9.972], [10.485, 0.585, 9.097], [0.528, 6.103, 5.709], [7.58, 5.263, 7.441], [1.202, 2.808, 8.76], [2.578, 8.107, 4.923], [1.505, 1.797, 0.455], [2.693, 10.463, 1.874], [7.065, 6.079, 4.841], [3.046, 0.452, 4.932]], "Si": [[10.25, 2.062, 8.524], [9.936, 2.421, 2.646], [3.813, 7.89, 6.172], [7.942, 7.801, 10.484], [1.766, 1.223, 1.948], [8.633, 8.98, 4.941], [6.241, 10.41, 4.017], [2.322, 1.859, 9.652], [6.235, 10.291, 10.072], [7.679, 2.424, 3.327], [8.492, 5.432, 8.759], [9.265, 2.906, 5.727], [9.624, 6.214, 5.04], [4.099, 4.224, 9.527], [3.838, 5.056, 6.778], [4.248, 1.232, 5.623], [2.201, 5.909, 0.065], [4.262, 5.287, 1.765], [5.194, 3.81, 4.346], [1.402, 7.968, 0.436], [3.992, 10.533, 8.015], [4.317, 10.403, 1.854], [9.976, 7.879, 2.516], [1.873, 4.165, 2.764], [1.097, 10.075, 8.758], [10.299, 0.276, 6.292]]}}, "structure_relaxed_by_dft": {"cubic_cell_side_angstrom": 10.555, "positions_angstrom": {"Al": [[4.732, 7.769, 0.577], [7.299, 0.962, 6.361], [7.239, 4.56, 5.857], [1.166, 4.55, 8.06], [2.394, 7.102, 3.318], [5.418, 7.975, 3.569], [2.123, 9.746, 5.728], [7.933, 2.977, 0.045]], "B": [[10.467, 10.447, 3.563], [3.97, 2.684, 2.439], [5.802, 6.292, 5.276], [6.415, 5.569, 10.48], [1.615, 5.278, 5.378], [5.706, 1.678, 0.884]], "N": [[10.242, 1.971, 6.775], [7.502, 4.715, 10.055], [9.653, 9.247, 3.558], [2.079, 5.331, 3.997], [3.533, 9.286, 6.983], [6.42, 6.999, 0.177], [5.157, 7.535, 5.282], [5.026, 9.634, 0.52], [2.618, 0.292, 9.067], [0.827, 9.823, 7.095], [8.649, 10.318, 6.031], [2.593, 4.992, 1.423], [1.091, 7.921, 2.14], [0.212, 0.883, 2.519], [6.596, 1.447, 10.5], [4.636, 3.966, 2.752], [9.21, 2.259, 4.188], [6.807, 3.461, 4.285], [8.451, 2.732, 1.811], [4.955, 9.687, 3.21], [4.738, 1.598, 1.817], [2.194, 4.557, 6.502], [5.098, 5.01, 5.581], [5.004, 4.988, 0.172], [5.809, 0.528, 5.499], [2.994, 7.407, 0.032], [2.601, 2.552, 2.717], [4.399, 6.911, 2.407]], "O": [[2.54, 4.931, 9.305], [5.536, 10.386, 8.566], [4.227, 2.69, 4.976], [0.704, 6.456, 10.499], [8.948, 7.874, 1.214], [7.12, 8.958, 4.193], [7.789, 2.662, 6.515], [9.012, 2.614, 9.304], [7.561, 9.369, 10.034], [4.619, 4.302, 8.004], [8.649, 7.015, 9.229], [0.517, 0.115, 4.821], [0.334, 3.721, 2.489], [9.638, 6.527, 3.442], [7.104, 0.887, 3.169], [10.05, 4.905, 8.361], [4.024, 1.407, 7.218], [9.141, 4.596, 5.459], [8.995, 7.575, 5.699], [3.611, 6.605, 7.165], [3.69, 2.677, 9.833], [0.794, 9.016, 9.963], [10.48, 0.594, 9.099], [0.537, 6.099, 5.707], [7.577, 5.276, 7.424], [1.207, 2.804, 8.743], [2.56, 8.092, 4.921], [1.5, 1.815, 0.467], [2.697, 10.456, 1.866], [7.061, 6.085, 4.83], [3.035, 0.439, 4.92]], "Si": [[10.236, 2.061, 8.508], [9.924, 2.422, 2.628], [3.795, 7.876, 6.171], [7.93, 7.804, 10.458], [1.767, 1.23, 1.963], [8.615, 8.967, 4.943], [6.227, 10.394, 4.021], [2.312, 1.85, 9.649], [6.226, 10.296, 10.054], [7.68, 2.429, 3.329], [8.492, 5.432, 8.747], [9.256, 2.908, 5.721], [9.618, 6.209, 5.043], [4.114, 4.202, 9.511], [3.832, 5.032, 6.764], [4.235, 1.22, 5.617], [2.206, 5.887, 0.058], [4.276, 5.28, 1.763], [5.199, 3.8, 4.345], [1.39, 7.945, 0.436], [3.973, 10.518, 8.011], [4.322, 10.404, 1.848], [9.952, 7.873, 2.511], [1.879, 4.158, 2.759], [1.088, 10.051, 8.756], [10.281, 0.268, 6.291]]}}, "notes_on_the_results": {"known_limit": "Over the 6 cells of amorphous Si₆₄Al₂₁B₁₅ oxynitride with 47% N, 6 of the 37 B atoms have only two neighbours. The learned potential's fast quench often leaves such atoms, so boron's coordination here, and the properties that depend on it, needn't be a real glass's."}, "run_times": ["melt and quench on the learned potential PET-MAD-S 1.6 (with VASP's single points, to correct its pressure), 6 runs (99 to 104 atoms): 2,758 to 9,172 s each on 4 vCPUs (AMD EPYC, Intel Xeon).", "r²SCAN+rVV10 relaxation in VASP, 6 runs (99 to 104 atoms): 303 to 426 s each on 16 vCPUs (AMD EPYC).", "r²SCAN response to a field in VASP, 4 runs (99 to 104 atoms): 554 to 1,189 s each on 16 vCPUs (AMD EPYC, Intel Xeon).", "r²SCAN+rVV10 force constants in VASP, 4 runs (99 to 104 atoms): 430 to 981 s each on 16 vCPUs (AMD EPYC, Intel Xeon).", "r²SCAN+rVV10 elastic constants in VASP, 6 runs (99 to 104 atoms): 610 to 1,594 s each on 16 vCPUs (AMD EPYC, Intel Xeon).", "HSE06 levels in VASP, 4 runs (99 to 104 atoms): 75 to 137 s each on 16 vCPUs (AMD EPYC, Intel Xeon).", "r²SCAN optical spectrum in VASP, 4 runs (99 to 104 atoms): 445 to 657 s each on 16 vCPUs (AMD EPYC).", "r²SCAN response to a field in VASP (again, by damped steps, as the Born charges had missed their sum rule) (104 atoms): 1,500 s on 16 vCPUs (AMD EPYC)."]}